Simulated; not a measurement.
{"formula": "Rh5PdZn6", "space_group": "Cmmm", "property": "electric field gradients and quadrupole couplings", "method": {"name": "r²SCAN", "program": "our DFT code", "known_error": "In our tests on 74 crystals, 83 quadrupole couplings of various elements lay typically 10% from the measured ones, and within 25% four times in five, though small ones can be far off."}, "notes": ["The gradients are for atoms at rest. Vzz is the tensor's principal value of largest size. A coupling is the size of eQVzz/h, for the isotope's tabulated quadrupole moment Q (Stone, IAEA, INDC(NDS)-0833, 2021). A site's number counts its element's sites in the structure's order.", "The gradient at Pd is what is left of large parts that cancel. In our repeats of gradients over 0.3 × 10²¹ V/m² that passed our other checks, our DFT code's and VASP's sizes differed by over a quarter at 3 of 36 sites of Pd and 12 of 55 of Pt."], "caution": "Some of these results are doubtful; see the notes after them.", "values": {"sites": {"Rh1": {"Vzz_1e21_V_per_m2": 1.84, "asymmetry": 0.34}, "Rh2": {"Vzz_1e21_V_per_m2": null}, "Rh3": {"Vzz_1e21_V_per_m2": -0.74, "asymmetry": 0.25}, "Pd": {"Vzz_1e21_V_per_m2": -0.74, "asymmetry": 0.6, "isotope": "105Pd", "quadrupole_coupling_size_MHz": 11.8, "highest_NQR_line_MHz": 3.34}, "Zn1": {"Vzz_1e21_V_per_m2": 0.83, "asymmetry": 0.92, "Vzz_axis": "along a", "isotope": "67Zn", "quadrupole_coupling_size_MHz": 2.44, "highest_NQR_line_MHz": 0.654}, "Zn2": {"Vzz_1e21_V_per_m2": 0.64, "asymmetry": 0.33, "Vzz_axis": "along its bonds to Pd and Rh", "isotope": "67Zn", "quadrupole_coupling_size_MHz": 1.89, "highest_NQR_line_MHz": 0.556}}}, "structure": {"cell": {"a": 4.227, "b": 12.68, "c": 5.991}, "sites": [["Rh", "2a", 0, 0, 0], ["Rh", "4i", 0, 0.334, 0], ["Rh", "4j", 0, 0.3339, 0.5], ["Pd", "2d", 0, 0, 0.5], ["Zn", "4l", 0, 0.5, 0.2471], ["Zn", "8n", 0, 0.168, 0.2481]], "relaxed_in": "r²SCAN", "starting_structure": "a calculated one from the Alexandria database"}, "ground_state": {"method": "r²SCAN", "program": "our DFT code", "energy_above_hull_meV_per_atom": 2, "magnetic_order": "none"}, "notes_on_the_results": {"notes": ["In 10²¹ V/m², Vzz comes out as −0.34 (asymmetry 0.74) at Rh2. That isn't given as a value, since it changes much with the k-points.", "At Rh1, Rh3 and Pd, a coarser mesh of k-points may change the gradient by up to a quarter, or by 0.04 × 10²¹ V/m² where it is small.", "Where the asymmetry is near 1, Vzz's sign and axis say little."]}, "run_times": {"this_property": ["Our DFT code, r²SCAN single point with electric field gradients (12 atoms, 1,152 k-points): 19 s on 16 vCPUs (AMD EPYC).", "Our DFT code, r²SCAN single point with electric field gradients (12 atoms, 540 k-points): 59 s on 4 vCPUs (Intel Xeon).", "Together these used 9.0 vCPU-minutes."]}}